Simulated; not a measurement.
{"formula": "Cr2Ti7O17", "space_group": "P-1", "property": "electric field gradients and quadrupole couplings", "method": {"name": "r²SCAN+U (U = 1 eV on Cr and 1.4 eV on Ti)", "program": "dft", "known_error": "In our tests on 74 crystals, none a known magnet or with a U, 83 quadrupole couplings lay typically 10% from the measured ones, but small ones can be far off, and in four salts with nearly degenerate d orbitals Fe's Mössbauer splittings were mostly 1.6 to 3 times too large."}, "notes": ["The gradients are for atoms at rest. Vzz is the tensor's principal value of largest size. A coupling is the size of eQVzz/h, for the isotope's tabulated quadrupole moment Q (Stone, IAEA, INDC(NDS)-0833, 2021). A site's number counts its element's sites in the structure's order.", "The gradients are those of the magnetic state, whose order, uneven filling of the orbitals or slight distortion can give a site a gradient or an asymmetry that the structure's symmetry forbids. Where it makes a site's atoms differ, the largest is given. An NQR line leaves out the hyperfine field of that order, which would split it.", "The remaining notes are on the crystal's structure and ground state.", "In our tests on oxides, the gap in r²SCAN with a U missed measured ones by 0.5 eV on average, and was about as often too wide as too narrow.", "r²SCAN+U can choose the wrong magnetic order, or give one to a crystal that really has none."], "caution": "Some of these results are doubtful; see the notes after them.", "structure": {"cell": {"a": 5.464, "b": 7.157, "c": 14.658, "alpha": 96.88, "beta": 89.57, "gamma": 108.53}, "sites": [["Cr", "2i", 0.3108, 0.3147, 0.5353], ["Cr", "2i", 0.3227, 0.8136, 0.5368], ["Ti", "1a", 0, 0, 0], ["Ti", "1c", 0, 0.5, 0], ["Ti", "2i", 0.1716, 0.3965, 0.7661], ["Ti", "2i", 0.1719, 0.9017, 0.7673], ["Ti", "2i", 0.2364, 0.4092, 0.3511], ["Ti", "2i", 0.2478, 0.9139, 0.3431], ["Ti", "2i", 0.4157, 0.3009, 0.1182], ["Ti", "2i", 0.4173, 0.7983, 0.1143], ["O", "2i", 0.0411, 0.327, 0.4541], ["O", "2i", 0.0496, 0.6152, 0.7272], ["O", "2i", 0.0588, 0.1352, 0.125], ["O", "2i", 0.1053, 0.2619, 0.6432], ["O", "2i", 0.1239, 0.7864, 0.0375], ["O", "2i", 0.1362, 0.1142, 0.3056], ["O", "2i", 0.195, 0.7618, 0.224], ["O", "2i", 0.2274, 0.5352, 0.8928], ["O", "2i", 0.2863, 0.1864, 0.8072], ["O", "2i", 0.2917, 0.0384, 0.476], ["O", "2i", 0.2926, 0.5136, 0.0791], ["O", "2i", 0.3537, 0.6891, 0.4044], ["O", "2i", 0.3577, 0.1671, 0.9913], ["O", "2i", 0.3867, 0.9506, 0.6614], ["O", "2i", 0.4617, 0.914, 0.8458], ["O", "2i", 0.4625, 0.6057, 0.5726], ["O", "2i", 0.4755, 0.4406, 0.2434]], "relaxed_in": "r²SCAN+U (U = 1 eV on Cr and 1.4 eV on Ti)", "starting_structure": "a calculated one from the Open Quantum Materials Database"}, "values": {"sites": {"Cr1": {"Vzz_1e21_V_per_m2": 1.7, "asymmetry": 0.44, "isotope": "53Cr", "quadrupole_coupling_size_MHz": 6.17, "highest_NQR_line_MHz": 3.18}, "Cr2": {"Vzz_1e21_V_per_m2": 0.9, "asymmetry": 0.92, "isotope": "53Cr", "quadrupole_coupling_size_MHz": 3.27, "highest_NQR_line_MHz": 1.85}, "Ti1": {"Vzz_1e21_V_per_m2": -2.9, "asymmetry": 0.4, "Vzz_axis": "at 33° to its shortest bond (to O)", "isotope": "49Ti", "quadrupole_coupling_size_MHz": 17.3, "highest_NQR_line_MHz": 3.65}, "Ti2": {"Vzz_1e21_V_per_m2": -2.15, "asymmetry": 0.14, "Vzz_axis": "at 40° to its shortest bond (to O)", "isotope": "49Ti", "quadrupole_coupling_size_MHz": 12.9, "highest_NQR_line_MHz": 2.75}, "Ti3": {"Vzz_1e21_V_per_m2": -2.9, "asymmetry": 0.58, "Vzz_axis": "at 34° to its shortest bond (to O)", "isotope": "49Ti", "quadrupole_coupling_size_MHz": 17.3, "highest_NQR_line_MHz": 3.58}, "Ti4": {"Vzz_1e21_V_per_m2": -1.58, "asymmetry": 0.7, "Vzz_axis": "at 40° to its shortest bond (to O)", "isotope": "49Ti", "quadrupole_coupling_size_MHz": 9.45, "highest_NQR_line_MHz": 1.92}, "Ti5": {"Vzz_1e21_V_per_m2": 2.83, "asymmetry": 0.51, "Vzz_axis": "at 83° to its shortest bond (to O)", "isotope": "49Ti", "quadrupole_coupling_size_MHz": 16.9, "highest_NQR_line_MHz": 3.53}, "Ti6": {"Vzz_1e21_V_per_m2": -2.69, "asymmetry": 0.57, "Vzz_axis": "at 85° to its shortest bond (to O)", "isotope": "49Ti", "quadrupole_coupling_size_MHz": 16.1, "highest_NQR_line_MHz": 3.32}, "Ti7": {"Vzz_1e21_V_per_m2": -2.81, "asymmetry": 0.31, "Vzz_axis": "at 26° to its shortest bond (to O)", "isotope": "49Ti", "quadrupole_coupling_size_MHz": 16.8, "highest_NQR_line_MHz": 3.55}, "Ti8": {"Vzz_1e21_V_per_m2": -2.1, "asymmetry": 0.18, "Vzz_axis": "at 40° to its shortest bond (to O)", "isotope": "49Ti", "quadrupole_coupling_size_MHz": 12.5, "highest_NQR_line_MHz": 2.67}, "O1": {"Vzz_1e21_V_per_m2": -5.15, "asymmetry": 0.59, "isotope": "17O", "quadrupole_coupling_size_MHz": 3.19, "highest_NQR_line_MHz": 0.903}, "O2": {"Vzz_1e21_V_per_m2": 2.9, "asymmetry": 1.0, "isotope": "17O", "quadrupole_coupling_size_MHz": 1.79, "highest_NQR_line_MHz": 0.475}, "O3": {"Vzz_1e21_V_per_m2": -2.92, "asymmetry": 0.76, "isotope": "17O", "quadrupole_coupling_size_MHz": 1.81, "highest_NQR_line_MHz": 0.497}, "O4": {"Vzz_1e21_V_per_m2": -3.65, "asymmetry": 0.94, "isotope": "17O", "quadrupole_coupling_size_MHz": 2.26, "highest_NQR_line_MHz": 0.603}, "O5": {"Vzz_1e21_V_per_m2": -3.08, "asymmetry": 0.82, "isotope": "17O", "quadrupole_coupling_size_MHz": 1.91, "highest_NQR_line_MHz": 0.52}, "O6": {"Vzz_1e21_V_per_m2": -3.74, "asymmetry": 0.45, "isotope": "17O", "quadrupole_coupling_size_MHz": 2.31, "highest_NQR_line_MHz": 0.669}, "O7": {"Vzz_1e21_V_per_m2": -2.73, "asymmetry": 0.92, "isotope": "17O", "quadrupole_coupling_size_MHz": 1.69, "highest_NQR_line_MHz": 0.452}, "O8": {"Vzz_1e21_V_per_m2": -3.0, "asymmetry": 0.78, "isotope": "17O", "quadrupole_coupling_size_MHz": 1.86, "highest_NQR_line_MHz": 0.509}, "O9": {"Vzz_1e21_V_per_m2": -3.38, "asymmetry": 0.75, "isotope": "17O", "quadrupole_coupling_size_MHz": 2.09, "highest_NQR_line_MHz": 0.577}, "O10": {"Vzz_1e21_V_per_m2": 2.63, "asymmetry": 0.78, "isotope": "17O", "quadrupole_coupling_size_MHz": 1.63, "highest_NQR_line_MHz": 0.447}, "O11": {"Vzz_1e21_V_per_m2": -3.16, "asymmetry": 0.82, "isotope": "17O", "quadrupole_coupling_size_MHz": 1.96, "highest_NQR_line_MHz": 0.533}, "O12": {"Vzz_1e21_V_per_m2": -4.16, "asymmetry": 0.12, "isotope": "17O", "quadrupole_coupling_size_MHz": 2.58, "highest_NQR_line_MHz": 0.771}, "O13": {"Vzz_1e21_V_per_m2": -3.03, "asymmetry": 0.67, "isotope": "17O", "quadrupole_coupling_size_MHz": 1.88, "highest_NQR_line_MHz": 0.525}, "O14": {"Vzz_1e21_V_per_m2": -3.95, "asymmetry": 0.75, "isotope": "17O", "quadrupole_coupling_size_MHz": 2.45, "highest_NQR_line_MHz": 0.675}, "O15": {"Vzz_1e21_V_per_m2": -3.12, "asymmetry": 0.82, "isotope": "17O", "quadrupole_coupling_size_MHz": 1.93, "highest_NQR_line_MHz": 0.526}, "O16": {"Vzz_1e21_V_per_m2": 2.62, "asymmetry": 0.98, "isotope": "17O", "quadrupole_coupling_size_MHz": 1.62, "highest_NQR_line_MHz": 0.431}, "O17": {"Vzz_1e21_V_per_m2": -2.93, "asymmetry": 0.69, "isotope": "17O", "quadrupole_coupling_size_MHz": 1.82, "highest_NQR_line_MHz": 0.505}}}, "ground_state": {"method": "r²SCAN+U", "program": "dft", "energy_above_hull_meV_per_atom": 23, "magnetic_order": "antiferromagnetic"}, "notes_on_the_results": {"notes": ["Where the asymmetry is near 1, Vzz's sign and axis say little."]}, "run_times": {"this_property": ["r²SCAN+U single point with electric field gradients (104 atoms, 48 k-points, spin-polarised): 3.3 min on 32 vCPUs (Intel Xeon)."]}}